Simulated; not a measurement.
{"formula": "Mn12Zn4CN3", "space_group": "P4/mmm", "property": "relaxed structure and formation energy", "method": {"name": "r²SCAN", "program": "dft", "known_error": "On magnetic metals in our tests, it missed measured formation enthalpies by 0.08 eV per atom and volumes by 2% on average. Its competing phases and elements may have used any of our builds. Put on one zero, their energies agreed within 0.13 meV per atom in nine of ten, but about one magnetic run in fifty ended in another state."}, "notes": ["A learned potential took the relaxation's first steps, and DFT finished it. No distortion of lower symmetry was looked for, except any that an order of spins or orbitals brings, so the crystal may be unstable against one.", "The hull is built from a list of measured and predicted phases of these elements, in the same method. Most of those were relaxed by a learned potential and then loosely by DFT, which in a few left the potential's cell as it was.", "In our tests the cohesive energies of 22 transition metals missed by 0.4 eV per atom on average, and a compound carries its elements' errors in proportion.", "The states at the Fermi level are averaged over about 0.1 eV.", "A label such as Mn1 counts that element's sites, in the structure's order.", "Our list of phases has no other structure of this formula, so none was compared.", "The relaxed crystal is itself among the listed phases, one from the Materials Project.", "r²SCAN can give a metal moments that are too large, or that the real one lacks, and can choose the wrong order.", "r²SCAN's large moments on Mn made several metals' volumes over 5% too large in our tests."], "caution": "Some of these results are doubtful; see the notes after them.", "values": {"formation_energy_eV_per_atom": -0.308, "energy_above_hull_meV_per_atom": 0, "cohesive_energy_eV_per_atom": 3.64, "band_gap_eV": 0.0, "states_at_fermi_level_per_eV_per_atom": 0.41, "unenhanced_sommerfeld_coefficient_mJ_per_K2_per_mol_of_atoms": 0.97, "density_g_per_cm3": 6.53, "volume_Å3_per_atom": 12.4, "magnetic_order": "ferrimagnetic", "kind_of_order_is_decided_in_this_method": false, "net_moment_μB_per_formula_unit": 14.89, "dimensions_of_bonding": 3, "is_polar": false, "nearest_neighbours_Å": {"Mn–N": 1.92, "Mn–C": 1.96, "Mn–Zn": 2.73}, "neighbours": {"Mn1, Mn4 and Mn5": "2 N at 1.96 to 1.99 Å (178 to 180° apart), 8 Mn at 2.75 to 2.83 Å and 4 Zn at 2.79 to 2.83 Å", "Mn2": "2 C at 1.99 Å (180° apart), 4 Zn at 2.73 Å and 8 Mn (4 at 2.80 and 4 at 2.82 Å)", "Mn3": "1 N at 1.92 Å, 1 C at 1.96 Å (N–Mn–C 180°), 8 Mn (4 at 2.75 and 4 at 2.80 Å) and 4 Zn at 2.82 Å", "Zn1 and Zn2": "12 Mn at 2.73 to 2.83 Å [cuboctahedron]", "C": "6 Mn (2 at 1.96 and 4 at 1.99 Å) [CMn₆ octahedron]", "N1 and N2": "6 Mn at 1.92 to 1.99 Å [NMn₆ octahedron]"}, "shortest_distances_of_other_pairs_Å": {"Zn–Zn": 3.73}, "lowest_mixture_of_other_formulas": [{"formula": "Mn3ZnN", "space_group": "Pm-3m", "share_of_atoms": 0.5, "formation_energy_eV_per_atom": -0.362, "structure_is_from": "the Materials Project"}, {"formula": "Mn6Zn2CN", "space_group": "P4/mmm", "share_of_atoms": 0.5, "formation_energy_eV_per_atom": -0.251, "structure_is_from": "the Materials Project"}], "energy_above_that_mixture_meV_per_atom": -2}, "structure": {"cell": {"a": 3.982, "c": 15.638}, "sites": [["Mn", "2e", 0, 0.5, 0.5], ["Mn", "2f", 0, 0.5, 0], ["Mn", "2g", 0, 0, 0.1256], ["Mn", "2g", 0, 0, 0.3749], ["Mn", "4i", 0, 0.5, 0.2466], ["Zn", "2h", 0.5, 0.5, 0.1194], ["Zn", "2h", 0.5, 0.5, 0.3748], ["C", "1a", 0, 0, 0], ["N", "1b", 0, 0, 0.5], ["N", "2g", 0, 0, 0.2485]], "relaxed_in": "r²SCAN", "before_relaxation": {"source": "a calculated one from the Materials Project", "space_group": "P4/mmm", "cell": {"a": 3.861, "c": 15.193}, "sites": [["Mn", "2e", 0, 0.5, 0.5], ["Mn", "2f", 0, 0.5, 0], ["Mn", "2g", 0, 0, 0.1267], ["Mn", "2g", 0, 0, 0.3755], ["Mn", "4i", 0, 0.5, 0.2515], ["Zn", "2h", 0.5, 0.5, 0.1246], ["Zn", "2h", 0.5, 0.5, 0.3753], ["C", "1a", 0, 0, 0], ["N", "1b", 0, 0, 0.5], ["N", "2g", 0, 0, 0.2519]]}}, "notes_on_the_results": {"notes": ["The formation energy is relative to antiferromagnetic δ-Mn (lower in r²SCAN than its usual form), hcp Zn, graphite and N₂ molecules.", "The magnetic order is undecided, since the lowest states are too close to rank with confidence."]}, "run_times": {"relaxation_and_ground_state": ["The learned potential PET-OMat, first guess at the structure, which DFT may not use (20 atoms): 10 s on 4 vCPUs (AMD EPYC).", "r²SCAN single point (20 atoms, 50 k-points, spin-polarised): 14 s on 4 vCPUs (AMD EPYC).", "r²SCAN single point, 94 runs (spin-polarised): from 7 s (20 atoms, 196 k-points, light settings) to 1.8 min (40 atoms, 200 k-points) on 16 vCPUs, summing to 29 min.", "r²SCAN relaxation, 6 runs (spin-polarised, 6 steps): from 19 s (20 atoms, 196 k-points) to 92 s (40 atoms, 80 k-points) on 16 vCPUs (AMD EPYC), summing to 4.2 min.", "r²SCAN single point with band energies (20 atoms, 400 k-points, bands at 111 k-points, spin-polarised): 39 s on 16 vCPUs (AMD EPYC).", "Together these used 9.0 vCPU-hours."]}}